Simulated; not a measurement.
{"material": "amorphous SiO₂/largely crystalline HfO₂ with an oxide layer of 75% Ca and 25% Ti", "family": "dipole layers between amorphous silica and largely crystalline hafnia", "design": {"dopant": "Ti", "codopant": "Ca", "share": 75}, "added_cations_1e14_per_cm2": {"Ca": 5.44, "Ti": 1.81}, "method": "Learned potentials made this structure. NEP89 quenched the two films, and PET-MAD relaxed them, and then, with every mass set to 25 u, melted the middle of the stack at 5000 K, held it at 3200 K for 4.5 ps, cooled it to 1400 K in 9 ps and then to 100 K, and relaxed it. r²SCAN at 500 eV (PAW, Γ point, dipole correction) then relaxed it for up to 12 steps, towards 0.12 eV/Å. Atoms tagged 0 stayed where the potentials put them, and those tagged 2 moved as one body. The undoped stacks' and crystalline oxides' values were calculated beforehand in the DFT code, with the same PAW files. A threshold shift is the vacuum step of a blank, which is the same stack with a layer of HfO₂, less this stack's.", "check_against_measurements": "This method missed its check: for six elements, differences between mean shifts were 0.32 V off, where 0.25 was allowed and predicting no change gives 0.44. That supports a large change's direction, and not its size. The other quantities are unchecked. No measured shift was compared for Ca. Measured with Ti alone, in other stacks: about +0.25 V for 1 nm of its oxide (Maeng et al., Applied Physics Letters 96, 082905, 2010).", "limits": "There is no silicon channel, gate metal or fixed charge, and the layer was put at the interface by hand. The potentials have no explicit long-range electrostatics. PET-MAD's energies favour large dipoles more than r²SCAN's do, so it probably exaggerates differences between layers. The slab's free faces can set its gap. The melt's height is fixed by an assumed volume for each oxide, which the added thickness mostly repeats.", "note": "This is one small glass. Its step scatters from glass to glass by 0.6 to 1.2 V, depending on the layer, so only the mean of many is a prediction. A state's shares are as the DFT code divides it among the atoms, and another division would give other shares.", "zero_of_the_shifts": "The blank only adds HfO₂ to HfO₂, which should shift nothing, yet its vacuum step lies 0.26 ± 0.05 V from that of the stack with no layer, for an unknown cause. So the zero of these shifts is unsure by about that much, and those from the blank were mostly more negative than the measured ones.", "threshold_shift_of_all_cells_V": {"mean": -0.563, "standard_error": 0.072, "cells": 128, "mean_from_the_stack_with_no_layer": -0.298}, "r2SCAN": {"vacuum_step_hafnia_less_silica_eV": 0.692, "slab_gap_eV": 2.845, "highest_filled_state_shares": {"Si": 0.0, "O": 0.96, "Hf": 0.04, "Ca": 0.0, "Ti": 0.0}, "lowest_empty_state_shares": {"Si": 0.0, "O": 0.21, "Hf": 0.04, "Ca": 0.01, "Ti": 0.74}, "threshold_shift_V": -1.089, "largest_force_left_eV_per_angstrom": 0.074, "dopants": {"Ca": {"effective_coordination_number": 5.48, "oxygen_bond_angstrom": 2.389, "share_of_its_oxygens_on_Si": 0.41, "share_of_its_oxygens_on_Hf": 0.66}, "Ti": {"effective_coordination_number": 4.94, "oxygen_bond_angstrom": 1.918, "share_of_its_oxygens_on_Si": 0.1, "share_of_its_oxygens_on_Hf": 0.8}}, "Si_O_Si_bridges": 44, "oxygens_on_one_Si": 9, "O_O_bonds": 0}, "structure_from_the_learned_potentials": {"cell_angstrom": [10.5, 10.5, 30.0], "elements": "Si O O Si Si Si Si O O Si Si O Si O O O O O O Si O O Si O O O O Si O Si O Si O O O O O O Si O O O Si O Si O Si Si O Si O Si Si O O Si O O O O O O O Si O Si O O O O O O O O O O Hf O O O O O O Hf Hf O Hf Hf Hf Hf O Hf O O Hf Hf Hf O O O O O O Hf Hf O O O O O O O Hf O O Hf O O O O O Hf O Hf O O O O O O O Hf O Hf O Hf Hf O O O Hf O Hf Hf Ca Ti O Ca O Ca O Ca O Ti O O O O Ca O Ca O", "tags": "111001111100101010001101100110101000101010111000011100101001101101110101111211211211111112111211211121221121112122111221211122121221121121112211111111111111111111", "positions_angstrom": [[8.589, 9.778, 13.795], [4.882, 5.288, 10.491], [8.402, 8.555, 14.732], [3.596, 3.694, 6.788], [5.059, 10.08, 8.608], [9.325, 2.751, 11.668], [0.421, 6.248, 13.697], [9.66, 9.738, 12.541], [7.793, 3.784, 15.117], [9.872, 6.509, 10.917], [6.963, 6.134, 8.375], [6.933, 4.547, 8.666], [9.461, 9.385, 10.993], [4.485, 0.013, 5.397], [3.293, 6.804, 12.031], [4.47, 0.942, 7.912], [1.483, 2.482, 14.736], [0.477, 1.61, 8.055], [4.698, 9.013, 7.46], [1.615, 8.083, 7.247], [2.228, 1.069, 10.577], [10.135, 5.787, 9.521], [4.222, 6.594, 6.741], [0.083, 2.323, 10.816], [8.259, 1.655, 12.159], [10.227, 4.294, 7.397], [6.672, 10.283, 8.774], [2.708, 8.068, 12.876], [3.525, 2.974, 17.626], [5.058, 1.201, 6.394], [8.4, 3.778, 10.761], [3.952, 9.093, 5.996], [9.838, 10.444, 9.852], [4.401, 7.62, 5.46], [2.312, 8.982, 6.037], [0.42, 6.954, 7.174], [1.776, 3.228, 12.28], [8.428, 6.353, 7.673], [4.549, 3.804, 9.867], [5.656, 6.439, 7.483], [1.355, 7.598, 13.683], [4.059, 3.789, 8.335], [3.266, 10.499, 11.197], [3.439, 3.134, 10.766], [7.377, 3.337, 9.601], [4.502, 2.638, 5.944], [7.608, 0.792, 7.875], [0.862, 3.185, 7.872], [8.03, 2.126, 8.747], [7.179, 7.563, 11.004], [10.282, 8.049, 10.648], [1.737, 2.721, 10.656], [9.959, 5.845, 7.913], [2.048, 3.235, 6.772], [7.807, 9.075, 10.977], [10.395, 0.1, 8.308], [6.786, 7.256, 9.492], [1.39, 3.783, 9.298], [3.802, 5.15, 6.139], [2.397, 9.255, 11.788], [4.4, 9.932, 10.071], [8.996, 0.065, 7.446], [8.408, 4.116, 17.897], [4.76, 6.142, 11.889], [0.916, 9.347, 8.047], [0.896, 3.44, 13.61], [5.903, 2.824, 10.139], [4.301, 0.532, 12.347], [6.688, 1.162, 6.559], [1.334, 4.945, 14.154], [2.917, 7.122, 7.655], [5.844, 7.392, 11.882], [3.499, 6.396, 17.023], [5.736, 8.81, 15.939], [6.653, 8.422, 20.605], [6.698, 0.324, 24.603], [5.328, 7.04, 16.885], [6.075, 2.902, 17.404], [8.628, 6.1, 22.963], [9.404, 2.288, 19.665], [0.118, 5.026, 16.858], [9.892, 4.06, 22.221], [4.763, 8.3, 18.525], [10.365, 3.971, 18.513], [7.649, 2.19, 18.475], [5.799, 5.7, 18.34], [2.804, 1.382, 18.835], [5.557, 9.767, 19.742], [0.152, 2.428, 21.299], [5.226, 5.9, 23.472], [9.159, 7.598, 20.812], [5.541, 2.428, 21.717], [3.82, 0.147, 20.503], [3.539, 9.492, 23.431], [10.457, 0.544, 18.401], [10.289, 5.958, 21.658], [7.565, 7.678, 22.256], [3.985, 2.713, 20.274], [8.942, 1.279, 17.276], [4.488, 3.606, 15.315], [6.61, 4.902, 24.446], [1.202, 3.772, 20.125], [0.33, 7.601, 22.726], [5.458, 9.943, 23.412], [9.881, 7.857, 18.75], [3.34, 7.81, 21.004], [7.372, 2.767, 22.513], [6.321, 6.061, 21.786], [3.495, 5.216, 19.676], [1.272, 7.429, 18.914], [1.95, 2.564, 22.347], [6.106, 2.797, 13.388], [2.702, 0.635, 22.175], [6.024, 7.971, 23.583], [0.196, 5.872, 12.12], [3.174, 7.125, 19.151], [1.004, 2.369, 17.917], [6.344, 0.356, 21.795], [4.584, 4.187, 22.449], [4.499, 0.651, 17.894], [3.472, 6.632, 23.974], [2.816, 4.173, 21.352], [6.475, 3.303, 19.965], [5.183, 9.971, 14.472], [8.507, 9.358, 22.874], [9.851, 0.892, 22.318], [3.769, 8.634, 13.935], [8.863, 2.488, 24.552], [6.492, 5.869, 15.646], [1.799, 5.726, 21.94], [4.419, 1.378, 22.999], [7.725, 1.984, 14.252], [6.955, 0.324, 18.841], [8.14, 1.016, 23.433], [9.991, 9.305, 17.368], [10.126, 9.354, 21.766], [8.264, 4.143, 23.648], [6.357, 1.042, 15.562], [9.902, 9.698, 19.82], [1.825, 0.039, 17.704], [2.422, 7.759, 22.73], [1.417, 9.69, 22.479], [4.923, 3.967, 18.776], [8.639, 5.48, 16.228], [3.808, 2.581, 13.277], [5.934, 4.368, 14.567], [9.628, 6.19, 14.613], [2.319, 4.428, 16.236], [9.158, 0.568, 14.647], [6.403, 0.675, 11.353], [9.817, 3.318, 13.164], [1.436, 0.387, 15.502], [6.989, 10.285, 13.374], [4.804, 1.784, 16.519], [1.356, 0.992, 20.312], [3.8, 0.812, 15.15], [5.058, 5.223, 13.164], [8.378, 6.979, 17.63], [7.49, 5.751, 19.69], [8.325, 6.525, 11.438], [7.901, 9.733, 16.599], [9.829, 5.586, 19.699]]}, "structure_after_r2SCAN": {"cell_angstrom": [10.5, 10.5, 30.0], "elements": "Si O O Si Si Si Si O O Si Si O Si O O O O O O Si O O Si O O O O Si O Si O Si O O O O O O Si O O O Si O Si O Si Si O Si O Si Si O O Si O O O O O O O Si O Si O O O O O O O O O O Hf O O O O O O Hf Hf O Hf Hf Hf Hf O Hf O O Hf Hf Hf O O O O O O Hf Hf O O O O O O O Hf O O Hf O O O O O Hf O Hf O O O O O O O Hf O Hf O Hf Hf O O O Hf O Hf Hf Ca Ti O Ca O Ca O Ca O Ti O O O O Ca O Ca O", "tags": "111001111100101010001101100110101000101010111000011100101001101101110101111211211211111112111211211121221121112122111221211122121221121121112211111111111111111111", "positions_angstrom": [[8.566, 9.838, 13.824], [4.867, 5.314, 10.472], [8.423, 8.629, 14.786], [3.596, 3.694, 6.788], [5.059, 10.08, 8.608], [9.317, 2.777, 11.683], [0.416, 6.297, 13.692], [9.63, 9.787, 12.554], [7.774, 3.905, 15.132], [9.887, 6.543, 10.916], [6.963, 6.134, 8.375], [6.933, 4.547, 8.666], [9.453, 9.417, 11.008], [4.485, 0.013, 5.397], [3.291, 6.853, 12.015], [4.47, 0.942, 7.912], [1.461, 2.525, 14.738], [0.477, 1.61, 8.055], [4.698, 9.013, 7.46], [1.615, 8.083, 7.247], [2.223, 1.092, 10.564], [10.151, 5.818, 9.518], [4.222, 6.594, 6.741], [0.084, 2.342, 10.842], [8.234, 1.705, 12.172], [10.227, 4.294, 7.397], [6.672, 10.283, 8.774], [2.719, 8.112, 12.88], [3.486, 3.108, 17.634], [5.058, 1.201, 6.394], [8.412, 3.8, 10.747], [3.952, 9.093, 5.996], [9.836, 10.46, 9.85], [4.401, 7.62, 5.46], [2.312, 8.982, 6.037], [0.42, 6.954, 7.174], [1.776, 3.278, 12.287], [8.428, 6.353, 7.673], [4.546, 3.817, 9.873], [5.656, 6.439, 7.483], [1.366, 7.636, 13.682], [4.059, 3.789, 8.335], [3.263, 10.531, 11.197], [3.438, 3.148, 10.768], [7.38, 3.341, 9.605], [4.502, 2.638, 5.944], [7.608, 0.792, 7.875], [0.862, 3.185, 7.872], [8.03, 2.126, 8.747], [7.19, 7.582, 10.996], [10.284, 8.087, 10.662], [1.737, 2.743, 10.671], [9.959, 5.845, 7.913], [2.048, 3.235, 6.772], [7.803, 9.098, 10.97], [10.395, 0.1, 8.308], [6.807, 7.266, 9.481], [1.39, 3.783, 9.298], [3.802, 5.15, 6.139], [2.393, 9.294, 11.79], [4.388, 9.946, 10.066], [8.996, 0.065, 7.446], [8.354, 4.28, 17.896], [4.75, 6.178, 11.868], [0.916, 9.347, 8.047], [0.887, 3.49, 13.615], [5.903, 2.842, 10.145], [4.29, 0.589, 12.336], [6.688, 1.162, 6.559], [1.315, 4.992, 14.167], [2.917, 7.122, 7.655], [5.843, 7.414, 11.85], [3.47, 6.501, 17.044], [5.719, 8.927, 15.968], [6.56, 8.59, 20.63], [6.609, 0.497, 24.627], [5.283, 7.167, 16.923], [6.027, 3.042, 17.419], [8.539, 6.273, 22.986], [9.338, 2.467, 19.688], [0.076, 5.186, 16.879], [9.803, 4.233, 22.245], [4.704, 8.451, 18.541], [10.304, 4.141, 18.54], [7.597, 2.346, 18.508], [5.762, 5.845, 18.373], [2.748, 1.548, 18.868], [5.486, 9.946, 19.775], [0.07, 2.6, 21.339], [5.137, 6.073, 23.496], [9.072, 7.764, 20.839], [5.446, 2.616, 21.755], [3.74, 0.319, 20.525], [3.449, 9.665, 23.454], [10.407, 0.699, 18.435], [10.202, 6.131, 21.693], [7.476, 7.851, 22.28], [3.912, 2.888, 20.292], [8.886, 1.432, 17.299], [4.454, 3.717, 15.316], [6.521, 5.075, 24.47], [1.122, 3.952, 20.158], [0.241, 7.774, 22.75], [5.369, 10.116, 23.436], [9.836, 8.003, 18.784], [3.269, 7.969, 21.032], [7.283, 2.94, 22.537], [6.242, 6.221, 21.803], [3.447, 5.378, 19.703], [1.236, 7.604, 18.921], [1.861, 2.736, 22.371], [6.096, 2.853, 13.427], [2.613, 0.808, 22.199], [5.935, 8.144, 23.606], [0.223, 5.906, 12.11], [3.131, 7.285, 19.184], [0.957, 2.547, 17.957], [6.254, 0.529, 21.819], [4.495, 4.36, 22.473], [4.454, 0.797, 17.934], [3.382, 6.805, 23.998], [2.73, 4.352, 21.372], [6.411, 3.465, 19.982], [5.168, 10.062, 14.506], [8.418, 9.531, 22.898], [9.762, 1.065, 22.342], [3.782, 8.694, 13.929], [8.774, 2.66, 24.576], [6.438, 5.975, 15.662], [1.71, 5.899, 21.964], [4.329, 1.551, 23.023], [7.713, 2.096, 14.304], [6.903, 0.486, 18.887], [8.051, 1.189, 23.457], [9.978, 9.461, 17.396], [10.038, 9.528, 21.801], [8.175, 4.316, 23.671], [6.344, 1.14, 15.591], [9.852, 9.844, 19.84], [1.78, 0.215, 17.73], [2.332, 7.932, 22.754], [1.328, 9.863, 22.502], [4.866, 4.122, 18.795], [8.6, 5.632, 16.24], [3.804, 2.636, 13.318], [5.916, 4.47, 14.593], [9.604, 6.258, 14.576], [2.269, 4.537, 16.27], [9.122, 0.647, 14.65], [6.394, 0.692, 11.384], [9.808, 3.376, 13.165], [1.41, 0.433, 15.541], [6.964, 10.306, 13.396], [4.773, 1.906, 16.55], [1.28, 1.175, 20.326], [3.789, 0.91, 15.165], [5.044, 5.26, 13.141], [8.339, 7.146, 17.622], [7.427, 5.888, 19.749], [8.338, 6.546, 11.43], [7.884, 9.852, 16.636], [9.779, 5.779, 19.704]]}, "run_times": ["melt and quench of 2 cells with the learned potential PET-MAD, 64 runs (162 atoms): 3,599 to 6,695 s each on 4 vCPUs (AMD EPYC, Intel Xeon).", "r²SCAN relaxation, 128 runs (162 atoms): 122 to 796 s each on 16 vCPUs (AMD EPYC, Intel Xeon).", "HSE06 single point, 4 runs (162 atoms): 448 to 781 s each on 16 vCPUs (AMD EPYC, Intel Xeon)."]}